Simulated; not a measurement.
{"formula": "Mg8Ag2Sn", "space_group": "C2/m", "property": "plasma frequency and Fermi velocity", "method": {"name": "r²SCAN", "program": "The DFT code and BoltzTraP2 26.3.1", "known_error": "In our tests on 28 metals, its plasma frequencies missed the measured ones by 13% in the median and were mostly too high, most of all in the magnets Fe and FeSn, at 1.7 and 2.6 times the measured."}, "notes": ["BoltzTraP2 interpolated the bands from 5414 irreducible k-points. The sums over the Fermi surface are at 300 K, without spin–orbit coupling. The plasma frequency is Drude's, unscreened. All electrons are taken to have one mean free path λ, which isn't calculated. Correlations that make electrons heavier are left out."], "values": {"plasma_frequency_eV": 5.21, "rms_fermi_velocity_1e5_m_per_s": 8.3, "resistivity_times_mean_free_path_1e-16_ohm_m2": 16.1, "lowest_plasma_frequency_eV": 4.83, "highest_plasma_frequency_eV": 5.87, "resistivity_times_mean_free_path_along_best_axis_1e-16_ohm_m2": 12.8, "resistivity_times_mean_free_path_along_worst_axis_1e-16_ohm_m2": 19.1}, "structure": {"cell": {"a": 7.906, "b": 12.844, "c": 5.084, "beta": 110.03}, "sites": [["Mg", "4g", 0, 0.2313, 0], ["Mg", "4i", 0.3976, 0, 0.2017], ["Mg", "8j", 0.2054, 0.1212, 0.6041], ["Ag", "4h", 0, 0.3055, 0.5], ["Sn", "2a", 0, 0, 0]], "relaxed_in": "r²SCAN", "starting_structure": "a calculated one from the Alexandria database"}, "ground_state": {"method": "r²SCAN", "program": "dft", "energy_above_hull_meV_per_atom": 108, "magnetic_order": "none"}, "notes_on_the_results": {"notes": ["The plasma frequency is 5.87 eV at 9° from [10−1], 4.86 at 17° from [101] and 4.83 along b, with a root mean square of 5.21. On their own k-mesh, these sums have 0.33 states per eV and atom at the Fermi level.", "The resistivity times λ is 12.8 × 10⁻¹⁶ Ω m² at 12° from [10−1], 18.1 at 14° from [101] and 19.1 along b, with a harmonic mean of 16.1."]}, "run_times": {"this_property": ["r²SCAN single point with band energies, 13 runs (11 atoms, 200 k-points): from 9 s (bands at 320 k-points) to 58 s (bands at 1,353 k-points) on 16 vCPUs, summing to 5.6 min.", "BoltzTraP2, band interpolation and Boltzmann transport, 4 runs (11 atoms): from 8 s (6 bands, 97 irreducible k-points) to 20 s (7 bands, 1,889 irreducible k-points) on 4 vCPUs (Intel Xeon), summing to 48 s.", "BoltzTraP2, band interpolation and Boltzmann transport (11 atoms, 7 bands, 5,414 irreducible k-points): 73 s on 32 vCPUs (Intel Xeon).", "Together these used 2.2 vCPU-hours."]}}